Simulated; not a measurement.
{"formula": "Ge5TeSe4", "space_group": "C2/m", "property": "surface energy and band edges", "of": {"face": "(3 1 -2)", "termination": "Ge5TeSe4, with Ge5TeSe4 at 2.85 Å beneath it as cut"}, "method": {"name": "r²SCAN on a slab, with HSE06 for the band edges that are marked so", "program": "dft", "known_error": "In our tests on ten faces, ionisation energies were on average 0.4 eV off in HSE06 and 0.8 in r²SCAN, and up to 1.1 and 1.7 too low (MgO), and seven faces' affinities 0.3 and 0.4 eV off on average, and up to 0.9 and 1.2; the surface energy is untested."}, "notes": ["The cut breaks 9.8 Ge–Se (2.76 to 2.89 Å) and 2.5 Ge–Te (2.94 Å) bonds per nm², for the two new faces together.", "The slab is bare and stoichiometric. A learned potential (PET-OMat) chose its cut and starting positions, from which r²SCAN relaxed it, with its middle held. A reconstruction may have been missed.", "The values leave out spin–orbit coupling."], "caution": "Some of these results are doubtful; see the notes after them.", "values": {"surface_energy_J_per_m2": null, "ionisation_energy_eV": 3.9, "electron_affinity_eV": 3.73, "ionisation_energy_hse06_eV": 4.02, "electron_affinity_hse06_eV": 3.68, "gap_at_face_eV": 0.18, "tensile_surface_stress_averaged_over_directions_N_per_m": -1.1, "outer_atoms_move_out_from_slab_middle_A": {"Ge": -0.07, "Se": 0.01, "Te": 0.26}}, "structure": {"cell": {"a": 13.344, "b": 4.028, "c": 9.889, "beta": 119.41}, "sites": [["Ge", "2a", 0, 0, 0], ["Ge", "4i", 0.2057, 0, 0.8047], ["Ge", "4i", 0.4012, 0, 0.6166], ["Te", "2c", 0, 0, 0.5], ["Se", "4i", 0.2017, 0, 0.2914], ["Se", "4i", 0.406, 0, 0.1058]], "relaxed_in": "r²SCAN", "starting_structure": "a calculated one from the Alexandria database", "slab": {"atoms": 60, "thickness_A": 17.1, "surface_cell": {"a": 9.0, "b": 9.03, "gamma": 90.0}}}, "ground_state": {"method": "r²SCAN", "program": "dft", "energy_above_hull_meV_per_atom": 104, "magnetic_order": "none"}, "notes_on_the_results": {"notes": ["Relaxed in a learned potential, the crystal would itself distort in this face's cell. That may have lowered the surface energy by up to 0.06 J/m², so it isn't given as a value. The slab's free planes may have distorted too, so its other values are less sure.", "The surface energy isn't converged with thickness: a thinner slab gives 0.17 J/m².", "The face is weakly bound and r²SCAN lacks long-range dispersion forces, so its surface energy may be too low.", "The surface stress isn't converged with thickness: a thinner slab gives -0.7 N/m.", "The remaining notes are on the crystal's structure and ground state.", "In r²SCAN, a gap as narrow as this crystal's is often half the real one, or less."]}, "run_times": {"this_property": ["The learned potential PET-OMat, first guess at the structure, which DFT may not use (10 atoms): 9 s on 4 vCPUs (Intel Xeon).", "The learned potential PET-OMat, screening and relaxations of candidate slabs, 3 runs (at most 128 atoms): from 35 s (1 face) to 4.3 min (18 faces) on 16 vCPUs, summing to 5.5 min.", "r²SCAN relaxation in a fixed cell, 6 runs (cell with vacuum): from 41 s (40 atoms, 9 k-points, 5 steps) to 1.9 min (90 atoms, 6 k-points, 7 steps) on 16 vCPUs (AMD EPYC), summing to 7.6 min.", "r²SCAN single point, 8 runs (cell with vacuum): from 12 s (40 atoms, 4 k-points) to 80 s (90 atoms, 9 k-points) on 16 vCPUs (AMD EPYC), summing to 5.6 min.", "r²SCAN single point, 4 runs: from 22 s (10 atoms, 153 k-points) to 38 s (40 atoms, 4 k-points, cell with vacuum) on 4 vCPUs (AMD EPYC), summing to 1.9 min.", "r²SCAN single point with band energies, 3 runs (cell with vacuum): from 90 s (60 atoms, 14 k-points, bands at 15 k-points) to 2.6 min (90 atoms, 9 k-points, bands at 14 k-points) on 16 vCPUs (AMD EPYC), summing to 6.1 min.", "r²SCAN single point with band energies, 2 runs (10 atoms, bands at 1 k-point): 9 s (81 k-points) and 12 s (108 k-points) on 4 vCPUs (AMD EPYC).", "HSE06 single point with band energies, 3 runs (10 atoms, 81 k-points, bands at 5 k-points): 41 to 47 s each on 16 vCPUs (AMD EPYC), summing to 2.2 min.", "HSE06 single point, 3 runs (4 k-points, cell with vacuum): from 89 s (40 atoms) to 3.2 min (60 atoms) on 16 vCPUs (AMD EPYC), summing to 6.2 min.", "Together these used 9.0 vCPU-hours.", "These runs were for 3 cuts of its faces together."]}}